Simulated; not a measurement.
{"material": "amorphous Zr₀.₆Y₀.₄O₁.₈ on GaN", "family": "amorphous insulators on GaN and silicon carbide", "design": {"channel": "GaN", "host": "Zr", "guest": "Y", "share": 0.4, "nitrogen": 0}, "what": "one cell of amorphous Zr₀.₆Y₀.₄O₁.₈", "formula": "Y14Zr21O63", "method": "Quenched from the melt with the learned potential PET-MAD, which also gave the vibrations, and relaxed with its cell in r²SCAN (our DFT code). The gap with vibrations is from one snapshot, so its difference from the gap at rest is noisy. A gap is at Γ. It passes over one filled level for every 20 anions, and up to as many empty ones that are spread over fewer than ten atoms. The optical permittivity is from r²SCAN in VASP.", "check_against_measurements": {"summary": "Barriers for holes were compared with 18 photoemission values from three groups, mostly of simple oxides on GaN. A change of insulator within one group's values was 0.63 eV off, against 1.03 eV for predicting no change, but among the metal oxides alone it was hardly better than predicting no change. Barriers for electrons failed the same check (1.6 eV off, no better than no change), and oxynitrides, the interface's own dipole and the other properties are unchecked.", "properties": {"barrier for holes": {"bar": "missed, with an error in a change of 0.63 eV, where 0.5 was allowed and predicting no change gives 1.03", "least_change_taken_as_resolved": "0.65 eV"}}, "failed": {"barrier for electrons": "an error in a change of 1.63 eV, against a bar of 0.50 and 1.60 for predicting no change"}}, "caveats": ["The hybrid's gaps of these glasses can miss those of real films by about 2 eV either way. Silica's is 9.9 eV against a measured 8.9 (Afanas'ev and Stesmans, 2000), and MgO's barriers on GaN are 2.3 eV for holes and 0.1 for electrons, against a measured 1.2 and 2.8 (Supardan and colleagues, 2019)."], "caution": "Some of these results are doubtful; see the notes after them.", "quench_ps": 13.8, "partly_crystallised": false, "density_g_cm3": 5.204, "optical_permittivity_zz": 4.247, "gap_ev": {"r2scan": 4.292, "hse06": 5.358, "dielectric_dependent_pbe0": 5.982, "dielectric_dependent_pbe0_with_vibrations": 5.514}, "cations": {"Y": {"anions_around": 6.571, "median_bond_angstrom": 2.278}, "Zr": {"anions_around": 6.429, "median_bond_angstrom": 2.138}}, "largest_force_left_ev_angstrom": 0.033, "structure_from_learned_potential": {"lattice_angstrom": [[10.982, 0.0, 0.0], [0.0, 10.982, 0.0], [0.0, 0.0, 10.982]], "sites_fractional": [["Y", 0.3599, 0.207, 0.6642], ["O", 0.6739, 0.7192, 0.5628], ["O", 0.3892, 0.4974, 0.9547], ["O", 0.8317, 0.7175, 0.0607], ["Y", 0.4786, 0.9129, 0.9001], ["Zr", 0.9658, 0.5044, 0.4236], ["Zr", 0.7095, 0.8948, 0.6663], ["Zr", 0.9207, 0.4029, 0.0074], ["O", 0.0615, 0.3253, 0.8703], ["O", 0.5334, 0.2038, 0.2017], ["O", 0.8016, 0.2647, 0.7106], ["Zr", 0.4523, 0.9735, 0.4974], ["O", 0.3423, 0.3925, 0.2454], ["O", 0.5595, 0.3577, 0.3859], ["O", 0.0635, 0.8874, 0.7098], ["Zr", 0.4012, 0.2282, 0.3521], ["Zr", 0.6402, 0.059, 0.1352], ["O", 0.2851, 0.8263, 0.8706], ["Y", 0.2416, 0.4955, 0.604], ["Zr", 0.4605, 0.8162, 0.1964], ["O", 0.1258, 0.5362, 0.7647], ["O", 0.2918, 0.3094, 0.5025], ["O", 0.0513, 0.8299, 0.0533], ["O", 0.8191, 0.7708, 0.7631], ["Zr", 0.6931, 0.7855, 0.3812], ["Y", 0.6573, 0.321, 0.5609], ["O", 0.069, 0.3882, 0.5538], ["O", 0.4067, 0.0188, 0.6819], ["Zr", 0.1516, 0.1685, 0.9306], ["Y", 0.2257, 0.697, 0.3604], ["Y", 0.6653, 0.6141, 0.0581], ["O", 0.3773, 0.0323, 0.3405], ["O", 0.9939, 0.0626, 0.922], ["O", 0.0247, 0.271, 0.103], ["Y", 0.9553, 0.7386, 0.2157], ["Y", 0.958, 0.0683, 0.7026], ["O", 0.7615, 0.025, 0.7844], ["Zr", 0.2122, 0.4644, 0.9029], ["O", 0.326, 0.8305, 0.5827], ["O", 0.5463, 0.2721, 0.7233], ["Y", 0.89, 0.8609, 0.9388], ["O", 0.3678, 0.591, 0.4739], ["O", 0.368, 0.6574, 0.2167], ["O", 0.7984, 0.3865, 0.4111], ["O", 0.1581, 0.1284, 0.7314], ["Zr", 0.1781, 0.0025, 0.3145], ["Zr", 0.4671, 0.7043, 0.598], ["O", 0.7739, 0.1651, 0.234], ["O", 0.1082, 0.6184, 0.5085], ["O", 0.4034, 0.9497, 0.0829], ["O", 0.2513, 0.3026, 0.0257], ["O", 0.4907, 0.1632, 0.5033], ["Zr", 0.1559, 0.383, 0.1944], ["O", 0.8685, 0.9305, 0.5687], ["Zr", 0.7498, 0.6019, 0.7263], ["Y", 0.4792, 0.534, 0.3159], ["O", 0.3929, 0.5905, 0.7133], ["O", 0.4894, 0.8008, 0.4151], ["O", 0.9532, 0.1631, 0.5279], ["O", 0.819, 0.2408, 0.9871], ["O", 0.0367, 0.3515, 0.3306], ["O", 0.8209, 0.4549, 0.1501], ["O", 0.8866, 0.5549, 0.6087], ["O", 0.0846, 0.5729, 0.2755], ["O", 0.3153, 0.3681, 0.7684], ["Zr", 0.6908, 0.208, 0.8543], ["O", 0.0917, 0.4904, 0.0477], ["Y", 0.4478, 0.337, 0.0682], ["Y", 0.9885, 0.7675, 0.5616], ["O", 0.5493, 0.7781, 0.0364], ["Y", 0.9636, 0.4013, 0.7163], ["O", 0.2161, 0.2042, 0.2954], ["Zr", 0.1114, 0.2324, 0.4589], ["O", 0.6151, 0.494, 0.6433], ["O", 0.6451, 0.9653, 0.5011], ["O", 0.5842, 0.4523, 0.1625], ["Zr", 0.5002, 0.4565, 0.803], ["O", 0.8518, 0.4953, 0.859], ["O", 0.0024, 0.0725, 0.2877], ["Zr", 0.239, 0.9372, 0.7281], ["O", 0.2837, 0.0441, 0.8993], ["O", 0.8332, 0.876, 0.3101], ["O", 0.6066, 0.9285, 0.251], ["O", 0.1931, 0.0622, 0.4908], ["O", 0.5922, 0.3465, 0.9322], ["O", 0.8676, 0.6594, 0.3875], ["O", 0.1439, 0.059, 0.1013], ["Y", 0.844, 0.0476, 0.404], ["O", 0.8032, 0.9902, 0.0677], ["O", 0.0856, 0.8443, 0.3895], ["Zr", 0.2211, 0.9047, 0.0356], ["O", 0.6204, 0.6756, 0.2582], ["O", 0.6214, 0.5897, 0.8601], ["Zr", 0.7085, 0.3458, 0.2557], ["O", 0.5858, 0.0819, 0.957], ["O", 0.2508, 0.8545, 0.2207], ["Zr", 0.9414, 0.1079, 0.1114], ["O", 0.5463, 0.8283, 0.7253]]}, "structure_after_r2scan": {"lattice_angstrom": [[10.718, -0.128, -0.111], [-0.128, 11.263, 0.027], [-0.111, 0.027, 11.021]], "sites_fractional": [["Y", 0.3496, 0.2067, 0.6577], ["O", 0.6647, 0.7177, 0.5671], ["O", 0.3946, 0.4907, 0.9511], ["O", 0.8253, 0.7207, 0.0597], ["Y", 0.4865, 0.9061, 0.9049], ["Zr", 0.9669, 0.5161, 0.4185], ["Zr", 0.712, 0.8891, 0.6688], ["Zr", 0.9207, 0.3937, 0.0017], ["O", 0.0603, 0.317, 0.8638], ["O", 0.5312, 0.2056, 0.2012], ["O", 0.8044, 0.2511, 0.7116], ["Zr", 0.4499, 0.9777, 0.5017], ["O", 0.3487, 0.3905, 0.2386], ["O", 0.5605, 0.3563, 0.3854], ["O", 0.0632, 0.892, 0.7118], ["Zr", 0.403, 0.2308, 0.3533], ["Zr", 0.6174, 0.0543, 0.136], ["O", 0.2913, 0.829, 0.8801], ["Y", 0.2439, 0.4936, 0.5983], ["Zr", 0.4655, 0.8115, 0.2018], ["O", 0.1278, 0.5263, 0.7607], ["O", 0.2923, 0.3131, 0.4946], ["O", 0.0519, 0.8308, 0.0514], ["O", 0.8231, 0.7686, 0.7633], ["Zr", 0.6934, 0.7852, 0.3863], ["Y", 0.6587, 0.3135, 0.5609], ["O", 0.0667, 0.3895, 0.544], ["O", 0.4025, 0.0246, 0.6826], ["Zr", 0.1458, 0.163, 0.9354], ["Y", 0.2287, 0.7054, 0.3613], ["Y", 0.6592, 0.6132, 0.0549], ["O", 0.3765, 0.0391, 0.3442], ["O", 0.9864, 0.0583, 0.9277], ["O", 0.0304, 0.2586, 0.0922], ["Y", 0.9502, 0.748, 0.2174], ["Y", 0.9551, 0.0719, 0.7015], ["O", 0.7616, 0.0142, 0.7889], ["Zr", 0.2144, 0.453, 0.8972], ["O", 0.3185, 0.8345, 0.5872], ["O", 0.5443, 0.2685, 0.7237], ["Y", 0.8839, 0.8655, 0.9396], ["O", 0.37, 0.5935, 0.4719], ["O", 0.3651, 0.6564, 0.2209], ["O", 0.8035, 0.3885, 0.4083], ["O", 0.1592, 0.1254, 0.7405], ["Zr", 0.1781, 0.0086, 0.3146], ["Zr", 0.4606, 0.7128, 0.5982], ["O", 0.769, 0.1641, 0.2342], ["O", 0.1105, 0.6241, 0.5102], ["O", 0.4328, 0.9593, 0.0931], ["O", 0.259, 0.2933, 0.0191], ["O", 0.4951, 0.1647, 0.5055], ["Zr", 0.1649, 0.3661, 0.1838], ["O", 0.8703, 0.9325, 0.569], ["Zr", 0.7573, 0.5987, 0.7261], ["Y", 0.4788, 0.531, 0.3162], ["O", 0.4005, 0.5884, 0.7085], ["O", 0.4794, 0.8073, 0.4167], ["O", 0.9456, 0.1678, 0.5268], ["O", 0.8162, 0.2344, 0.9893], ["O", 0.0449, 0.3678, 0.3189], ["O", 0.8284, 0.4441, 0.1458], ["O", 0.8887, 0.5528, 0.6066], ["O", 0.0692, 0.6014, 0.2788], ["O", 0.3186, 0.3688, 0.7585], ["Zr", 0.6848, 0.2048, 0.8527], ["O", 0.098, 0.4776, 0.0457], ["Y", 0.4565, 0.3368, 0.0648], ["Y", 0.9958, 0.777, 0.5572], ["O", 0.5424, 0.7699, 0.0374], ["Y", 0.9626, 0.3963, 0.7078], ["O", 0.2163, 0.2064, 0.2866], ["Zr", 0.1002, 0.2377, 0.4449], ["O", 0.6278, 0.48, 0.6478], ["O", 0.643, 0.9648, 0.5065], ["O", 0.5889, 0.4551, 0.1656], ["Zr", 0.5049, 0.4523, 0.7969], ["O", 0.8559, 0.4862, 0.8535], ["O", 0.9994, 0.0872, 0.2967], ["Zr", 0.2401, 0.9394, 0.7399], ["O", 0.2782, 0.0388, 0.9128], ["O", 0.8374, 0.8784, 0.3189], ["O", 0.6119, 0.927, 0.2605], ["O", 0.1917, 0.0801, 0.4885], ["O", 0.601, 0.3489, 0.9295], ["O", 0.8588, 0.667, 0.3939], ["O", 0.1401, 0.0504, 0.1131], ["Y", 0.8328, 0.0479, 0.4047], ["O", 0.7899, 0.9873, 0.0726], ["O", 0.0914, 0.8539, 0.3888], ["Zr", 0.2227, 0.9061, 0.0436], ["O", 0.6172, 0.6798, 0.2609], ["O", 0.6252, 0.5898, 0.857], ["Zr", 0.7127, 0.3433, 0.2549], ["O", 0.5808, 0.0852, 0.9519], ["O", 0.2623, 0.8603, 0.2218], ["Zr", 0.9285, 0.1074, 0.1156], ["O", 0.5415, 0.8347, 0.7263]]}, "notes_on_the_results": {"known_limit": "Against 12 measured cases on GaN and SiC, ten of this method's conduction edges were within about 0.8 eV, as often high as low. MgO's was about 3 eV too low, and that of an oxide of Al and Ti 1.5 eV too high. So a change in the barrier for electrons between insulators was no better than predicting none. "}, "run_times": ["r²SCAN and HSE06 on the channel's crystal in our DFT code (4 atoms): 11 s on 16 vCPUs (Intel Xeon).", "melt, quench and vibrations of the glass with PET-MAD, 6 runs (98 atoms): 1,517 to 1,562 s each on 4 vCPUs (AMD EPYC).", "r²SCAN relaxation of the glass in our DFT code, 6 runs (98 atoms): 111 to 409 s each on 16 vCPUs (AMD EPYC).", "levels of the glass in our DFT code, once with HSE06 and twice with dielectric-dependent PBE0, 6 runs (98 atoms): 197 to 481 s each on 16 vCPUs (AMD EPYC, Intel Xeon).", "melt and quench of the insulator on the channel with PET-MAD, 10 runs (275 atoms): 709 to 1,829 s each on 16 vCPUs (AMD EPYC, Intel Xeon).", "r²SCAN relaxation of the stack in our DFT code, 10 runs (365 atoms): 313 to 678 s each on 16 vCPUs (AMD EPYC, Intel Xeon)."]}